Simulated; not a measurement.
{"formula": "V3Mn3Si2", "space_group": "R32", "property": "optical response and colour of a metal", "method": {"name": "r²SCAN", "program": "dft", "known_error": "In our tests on 21 metals, its reflectance near 633 nm missed the measured one by 4 percentage points in the median, but by 19 to 28 in copper, TiN and AuAl₂, and in an earlier test by 38 in VN."}, "notes": ["The spectrum is that of independent particles, without local fields or spin–orbit coupling. The free electrons' damping isn't calculated, but taken as 0.1 eV. The transitions between bands are smeared by 0.1 eV, and their lifetimes, which would smooth peaks and dips, are left out.", "A reflectance is a flat surface's at normal incidence, and the colour is that of its mirror reflection in daylight. They and ε are means over polarisations. The film is free-standing and has that mean ε, and the sunlight is AM1.5G. The sphere is far smaller than the wavelength, and a value for a range is a mean over photon energy.", "These are the figures of the magnetic order that is given, and can change much with that order. The plasma energy and colour can be far off if the moments are false.", "The lowest plasmon is taken as the first energy at which ε₁ rises through zero with an ε₂ under 2, or under 5 if that zero is sharp. The strongest peak of energy loss can lie far higher. Over 8 eV ε₁ often grazes zero, so the plasmon can be many eV wide, and another zero could have counted. Its energy hasn't been tested against measurement.", "The remaining notes are on the crystal's structure and ground state.", "r²SCAN can give a metal moments that are too large, or that the real one lacks, and can choose the wrong order."], "values": {"unscreened_plasma_energy_of_free_electrons_eV": 3.41, "least_unscreened_plasma_energy_over_polarisations_eV": 3.2, "polarisation_of_plasmon_and_onset": "along c", "lowest_plasmon_eV": 20.73, "interband_onset_eV": null, "reflectance_percent": {"450 nm": 58, "550 nm": 60, "633 nm": 58, "650 nm": 58}, "permittivity_at_633_nm": {"ε1": 7.1, "ε2": 32}, "interband_ε2": {"0.5 eV": 54, "0.75 eV": 42, "1 eV": 35, "1.25 eV": 35, "1.5 eV": 35, "2 eV": 31, "3 eV": 22, "5 eV": 9.9}, "colour_CIELAB": {"L*": 81, "a*": -1, "b*": 1, "C*": 1}, "sunlight_absorbed_by_an_opaque_piece_percent": 41, "daylight_through_a_10_nm_film_percent": 14, "width_of_hyperbolic_range_eV": 0.0, "absorption_of_a_small_sphere_in_water_um2_per_um3": {"400 to 700 nm": 9.6, "700 to 1350 nm": 3.6}, "mean_interband_ε2_from_800_to_2500_nm": 39}, "structure": {"cell": {"a": 6.486, "c": 7.91}, "sites": [["V", "9d", 0.7513, 0, 0], ["Mn", "9e", 0.2537, 0, 0.5], ["Si", "6c", 0, 0, 0.2544]], "relaxed_in": "r²SCAN", "starting_structure": "a calculated one, made by putting other elements into a structure from the Materials Project or the Crystallography Open Database and relaxing it with the learned potential PET-OMat"}, "ground_state": {"method": "r²SCAN", "program": "dft", "energy_above_hull_meV_per_atom": 33, "magnetic_order": "ferrimagnetic"}, "notes_on_the_results": {"notes": ["The free electrons' plasma energy is 3.41 eV (3.2 across c and 3.8 along c). The plasmon is given for light polarised along c, where the crystal conducts best. That polarisation's ε₁ first rises through zero at 0.91 eV, but with an ε₂ of 38 that is too damped to count as a plasmon. The lowest zero that is sharp, or has little loss, is the plasmon at 20.73 eV.", "For light polarised along c, the ε₂ of the transitions between bands is already over 1 at 0.3 eV, the lowest energy that is looked at, so no onset is given. A clear window, in which it stays under 1 just above the plasmon, is looked for only where the plasmon lies under 5 eV.", "The absorption of a small sphere of it in water has no strong, clear peak between 0.5 and 5 eV, but rises to 54 μm² per μm³ by 5 eV. The sphere's plasmon needs ε₁ near −3.5 and a small ε₂.", "From 2.36 eV to 2.76 eV, ε₁ is negative for one polarisation and positive for another, and that is the widest of several such stretches. But to count as hyperbolic it has to be larger in size than ε₂ in both, and no such range is 0.05 eV wide. Within that stretch it comes nearest at 2.53 eV, where ε is −1.5 + 27i across c and 1.3 + 25i along c."]}, "run_times": {"this_property": ["r²SCAN single point with independent-particle optics (8 atoms, 1,024 k-points, 112 bands, k·p interpolation between the k-points, spin-polarised): 67 s on 16 vCPUs (AMD EPYC)."]}}